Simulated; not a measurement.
{"formula": "CaEuTi2N4", "space_group": "Pmm2", "property": "magnetic ordering temperature, exchange couplings and magnons", "method": {"name": "r²SCAN+U (U = 5.4 eV on Eu) linear response, with a classical Monte Carlo", "program": "The DFT code and UppASD 6.0.2"}, "notes": ["These values belong to the calculated collinear order, which may well not be the real one, and another order would have others.", "The spins are turned slightly, with all the electrons free to relax, and the energy is mapped on E = −Σ J e·e over pairs of unit vectors, so a positive J favours parallel spins.", "The Curie–Weiss temperature is much rougher than an ordering temperature, and can have the wrong sign where couplings compete.", "A coupling's neighbours are the number of such pairs that an atom of its first site has, on average.", "The remaining notes are on the crystal's structure and ground state.", "r²SCAN can make the volume of a compound of divalent Eu 5% too small.", "r²SCAN can choose the wrong magnetic order in a metal."], "caution": "The crystal's structure or ground state is in some doubt; see the notes after the results.", "structure": {"cell": {"a": 3.659, "b": 3.946, "c": 7.539}, "sites": [["Ca", "1a", 0, 0, 0], ["Eu", "1d", 0.5, 0.5, 0.3103], ["Ti", "1a", 0, 0, 0.5666], ["Ti", "1d", 0.5, 0.5, 0.7445], ["N", "1a", 0, 0, 0.3196], ["N", "1b", 0, 0.5, 0.6278], ["N", "1c", 0.5, 0, 0.6813], ["N", "1d", 0.5, 0.5, 0.9893]], "relaxed_in": "r²SCAN", "starting_structure": "a calculated one from the Open Quantum Materials Database"}, "values": {"curie_temperature_K": 23, "mean_field_temperature_K": 36, "curie_weiss_temperature_K": 36, "model_keeps_the_order": true, "magnon_bandwidth_meV": 5.0, "spin_wave_stiffness_meV_Å2": 9.3, "exchange_stiffness_pJ_per_m": 0.24, "mean_spins_with_what_they_induce_μB": {"Eu": 6.99}, "chief_couplings": [{"pair": "Eu–Eu", "distance_Å": 3.66, "neighbours": 2, "J_meV": 2.93}, {"pair": "Eu–Eu", "distance_Å": 3.95, "neighbours": 2, "J_meV": 0.96}, {"pair": "Eu–Eu", "distance_Å": 7.54, "neighbours": 2, "J_meV": 0.24}]}, "ground_state": {"method": "r²SCAN", "program": "dft", "energy_above_hull_meV_per_atom": 3, "magnetic_order": "ferromagnetic", "kind_of_order_is_decided_in_this_method": false}, "notes_on_the_results": {"notes": ["Europium's couplings are weak, so they can be sensitive to the PAW data, to the U, and to the orbitals on which that acts, which here are orthogonalised pseudo-atomic ones.", "In this calculation it is a metal.", "All of one atom's couplings add up to: Eu +9.25 meV. The model fades them out between 12 and 24 Å, and each sum is of the faded ones, though the chief couplings are given whole.", "In the model this order is stable against every small turn, so no spiral, canting or other order lies lower.", "The magnons are from linear spin-wave theory without anisotropy. Their stiffness is the geometric mean of three principal values that run from 5.9 to 17 meV Å². The higher magnons would be broadened by the electrons' spin flips.", "The response is on a k-mesh of 1,000 points, with a smearing of 0.1 eV.", "A metal's distant couplings converge slowly. In our test on 142 metals of up to 16 atoms, by the force theorem, a k-mesh 1.5 times as fine, with the couplings faded out by 36 Å, changed the mean-field temperature by a median 1%. It changed those stiffnesses and magnon speeds that we would give as values by a median 3%, and one in ten by over 14%, and it reversed the order's stability against small turns in 9 of the metals.", "The remaining notes are on the crystal's structure and ground state.", "The crystal's relaxation began in space group P4mm with 8 atoms in the primitive cell, and didn't keep that symmetry.", "The magnetic order is undecided, since the lowest states are too close to rank with confidence.", "r²SCAN puts europium's filled 4f states too high, which often closes a gap, and then makes its magnetic order unreliable. In that functional the crystal's electrons nearly fill whole bands, so the real one may well be a semiconductor."]}, "run_times": {"this_property": ["r²SCAN+U single point (8 atoms, 144 k-points, spin-polarised, light settings): 20 s on 4 vCPUs (Intel Xeon).", "r²SCAN+U single point with exchange couplings (8 atoms, 1,000 k-points, spin-polarised): 16 min on 8 vCPUs (Intel Xeon).", "UppASD, classical Heisenberg Monte Carlo temperature scan with the model's ground state and spin waves (1 spin and 261 couplings per cell, supercells of some thousands of spins): 1.9 min on 2 vCPUs (AMD EPYC).", "Together these used 2.2 vCPU-hours."]}}